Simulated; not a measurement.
{"formula": "Mg2SiSe4", "space_group": "Pnma", "property": "point defect", "of": {"defect": "interstitial H"}, "method": {"name": "r²SCAN supercell at one k-point, searched from several starting structures in PBEsol, corrected for its size, and set against HSE06's band edges", "program": "VASP 6.6.1, with our DFT code for the band edges and the permittivity, and pydefect 0.10.1 for the correction", "known_error": "Hydrogen's levels were 0.07 eV from measured ones on average in eight semiconductors, though in wide gaps it came out deep where a shallow state is also seen; formation energies were 0.5 eV off for Schottky and Frenkel pairs, nearly all in halides, and a like calculation of neutral oxygen vacancies was 0.8 eV off."}, "notes": ["Charges from +1 to −3 were calculated, in a supercell of 56 atoms whose images lie 10.0 Å apart. There, at one mean-value k-point, away from Γ, VASP relaxed 17 defect structures with PBEsol, and then, with r²SCAN, the best at each charge that the defect held. A relaxation stops, often at its first step in the second functional, once it is predicted to gain under 4 meV more in the first or 8 meV in the second, and that gain is counted. One that runs out of steps may have up to 50 meV left. The size correction (after Kumagai and Oba) uses a static permittivity of 9.4 to 10.7 by axis.", "H₂ is taken as no richer than at 1000 K and 1 bar, and all else is at 0 K.", "Only its likeliest places were calculated, so a lower one may have been missed. Only the nearest neighbours are listed, so longer bonds may be left out. HSE06 often makes so wide a gap too narrow, by a few tenths of an eV or, in the widest, by over 2 eV, so levels may lie further from one edge or both than is given, and one just inside the true gap may be missed. The edges' error also passes into the formation energies of charged states, and of those with a shallow or localised carrier.", "The remaining notes are on the crystal's structure and ground state.", "The gap in r²SCAN is typically 20 to 30% too narrow, by our tests."], "structure": {"cell": {"a": 13.405, "b": 7.831, "c": 6.254}, "sites": [["Mg", "4a", 0, 0, 0], ["Mg", "4c", 0.2318, 0.25, 0.4939], ["Si", "4c", 0.4111, 0.25, 0.9045], ["Se", "4c", 0.0677, 0.25, 0.7431], ["Se", "4c", 0.4076, 0.25, 0.2646], ["Se", "8d", 0.1673, 0.5212, 0.2491]], "relaxed_in": "r²SCAN", "starting_structure": "a calculated one from the Materials Project"}, "values": {"host_band_gap_eV": 3.07, "stable_charges": [1, -1], "transition_levels": [{"charges": "+1/-1", "above_valence_band_eV": 1.62, "below_conduction_band_eV": 1.44}], "formation_energy_with_fermi_level_at_valence_band_top_eV": {"+1": 0.27, "0": 2.48, "-1": 3.52, "-2": 7.04, "-3": 10.04}, "formation_energy_with_fermi_level_in_mid_gap_eV": 1.8, "growth_for_these_energies": {"favours_the_defect": "most", "chemical_potentials_from_elements_at_0_K_eV": {"H": -0.71}, "in_equilibrium_with": ["H₂ gas at 1000 K and 1 bar"]}}, "ground_state": {"method": "r²SCAN", "program": "our DFT code", "energy_above_hull_meV_per_atom": 0, "magnetic_order": "none"}, "notes_on_the_results": {"notes": ["Aligned by the mean electrostatic potential, HSE06's valence-band top lies 0.35 eV below r²SCAN's, and its conduction-band bottom 0.11 eV above r²SCAN's, whose gap is 2.61 eV with the supercell's settings. Unless it is said below, a deep level stays put while those edges move, so its depth changes by that edge's shift.", "The level (+1/−1) takes more than one electron at once (negative U), and there the charge 0 lies 0.58 eV higher.", "At a charge of +1, it has 1 Se at 1.51 Å. At a charge of −1, it has 1 Si at 1.48 Å, and one Si atom has moved 0.8 Å towards it.", "At a charge of −3 it or the atoms near it can rearrange, but the best such structure that was found misses being stable by 0.39 eV where it comes nearest: it has 1 Si at 1.49 Å, and one Se atom has moved 0.9 Å off its site."]}, "run_times": {"this_property": ["Our DFT code, r²SCAN single point (28 atoms, 18 k-points): 23 s on 4 vCPUs (AMD EPYC).", "Our DFT code, HSE06 single point (28 atoms, 18 k-points): 1.9 min on 32 vCPUs (AMD EPYC).", "Our DFT code, r²SCAN single point with band energies (28 atoms, 32 k-points, bands at 4 k-points): 14 s on 16 vCPUs (AMD EPYC).", "Our DFT code, r²SCAN DFPT Γ-point phonons, permittivity and Born charges with their ground state (28 atoms, 24 k-points, further k-points of its own for the field's response): 3.7 min on 16 vCPUs (AMD EPYC).", "pydefect, finite-size charge corrections, 26 runs: 1 to 4 s each on 4 vCPUs, summing to 63 s.", "Its runs, timed or not, include those on the perfect crystal, and any on an element, but not those behind its hull of competing phases."]}}